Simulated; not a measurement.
{"formula": "Cu2GeS3", "space_group": "Cc", "property": "the elastic constants, and the bulk, shear and Young's moduli", "method": {"name": "small strains, starting from the crystal as relaxed in optB86b-vdW", "program": "VASP 6.6.1", "run_in": "optB86b-vdW", "as_run": ["VASP strained the relaxed crystal, in optB86b-vdW."], "in_general": "The cell is strained slightly along each independent direction, its atoms are relaxed, and the elastic constants are read from the stresses, in the ground state's own method and magnetic order. The moduli are Hill's means for a dense polycrystal at 0 K. They say how a perfect crystal gives at first, and nothing of when it yields or breaks. Our DFT code, VASP or ABINIT gives the forces and stresses, and our own scripts fit the constants to them. Outside our DFT code they also relax the atoms, and they correct VASP's stress for its cutoff."}, "notes": ["VASP strained the relaxed crystal, in optB86b-vdW."], "structure": {"cell": {"a": 6.445, "b": 11.248, "c": 6.481, "beta": 109.06}, "sites": [["Cu", "4a", 0, 0.0842, 0], ["Cu", "4a", 0.0073, 0.2523, 0.5], ["Ge", "4a", 0.0218, 0.4124, 0.019], ["S", "4a", 0.38, 0.0831, 0.1321], ["S", "4a", 0.3828, 0.2484, 0.6281], ["S", "4a", 0.3882, 0.4151, 0.1258]], "relaxed_in": "optB86b-vdW", "starting_structure": "a calculated one from the Materials Project"}, "values": {"bulk_modulus_in_GPa": 77, "shear_modulus_in_GPa": 33, "Young's_modulus_in_GPa": 86}, "notes_on_the_results": {"notes": ["Elastic constants in GPa (atoms relaxed under strains of about 1%, x along a and y in the plane of a and b): C₁₁ = 133, C₁₂ = 54.5, C₁₃ = 46.9, C₂₂ = 134, C₂₃ = 47.9, C₃₃ = 131, C₄₄ = 26.8, C₅₅ = 27.6, C₆₆ = 37.6, C₁₅ = 12.5, C₂₅ = −11.9, C₃₅ = 1.0, C₄₆ = −10.8.", "A polycrystal, by Hill's mean: bulk modulus 77.5 GPa, shear modulus 32.6 GPa, Young's modulus 85.7 GPa, Poisson's ratio 0.32."]}, "run_times": {"this_calculation": ["The learned potential PET-OMat, finite-difference Hessian to precondition DFT's relaxation, 8 runs (12 atoms): 8 to 10 s each on 4 vCPUs (AMD EPYC), summing to 74 s.", "VASP, optB86b-vdW relaxation in a fixed cell for the elastic constants, 8 runs (12 atoms, 9×9×9 k-mesh): from 14 min (2 steps) to 46 min (3 steps) on 16 vCPUs, summing to 3.7 h.", "Together these used 60 vCPU-hours."]}}